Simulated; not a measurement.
{"material": "amorphous Be₀.₉Ge₀.₁O₁.₁ on 4H-SiC", "family": "amorphous insulators on GaN and silicon carbide", "design": {"channel": "4H-SiC", "host": "Be", "guest": "Ge", "share": 0.1, "nitrogen": 0}, "what": "one periodic stack of amorphous Be₀.₉Ge₀.₁O₁.₁ and 4H-SiC(0001), with two interfaces", "formula": "Be58C120Ge6H24O82Si120", "method": "Quenched from the melt with the learned potential PET-MAD, and partly relaxed in r²SCAN with the channel's inner planes held. The barriers use this stack's line-up, HSE06 edges for the channel, and dielectric-dependent PBE0 edges for the vibrating glass. The channel is two mirrored halves, whose backs are capped with hydrogen and face each other across a gap.", "check_against_measurements": {"summary": "Barriers for holes were compared with 18 photoemission values from three groups, mostly of simple oxides on GaN. A change of insulator within one group's values was 0.63 eV off, against 1.03 eV for predicting no change, but among the metal oxides alone it was hardly better than predicting no change. Barriers for electrons failed the same check (1.6 eV off, no better than no change), and oxynitrides, the interface's own dipole and the other properties are unchecked.", "properties": {"barrier for holes": {"bar": "missed, with an error in a change of 0.63 eV, where 0.5 was allowed and predicting no change gives 1.03", "least_change_taken_as_resolved": "0.65 eV"}}, "failed": {"barrier for electrons": "an error in a change of 1.63 eV, against a bar of 0.50 and 1.60 for predicting no change"}}, "known_limit": "Against 12 measured cases on GaN and SiC, ten of this method's conduction edges were within about 0.8 eV, as often high as low. MgO's was about 3 eV too low, and that of an oxide of Al and Ti 1.5 eV too high. So a change in the barrier for electrons between insulators was no better than predicting none.", "caveats": ["By our own rule, a cell is partly crystallised if its cations' strongest Bragg peak is over half a perfect crystal's. Glassy ones have 0.15 to 0.4 of it, and some lie between.", "The hybrid's gaps of these glasses can miss those of real films by about 2 eV either way. Silica's is 9.9 eV against a measured 8.9 (Afanas'ev and Stesmans, 2000), and MgO's barriers on GaN are 2.3 eV for holes and 0.1 for electrons, against a measured 1.2 and 2.8 (Supardan and colleagues, 2019)."], "quench_ps": 14.7, "partly_crystallised": false, "strongest_bragg_peak_of_the_cations": 0.133, "barriers_ev": {"electrons": 1.641, "holes": 2.619}, "r2scan_gap_at_one_k_point_ev": 2.716, "largest_force_left_ev_angstrom": 0.041, "structure_from_learned_potential": {"lattice_angstrom": [[9.228, 5.328, 0.0], [-9.228, 5.328, 0.0], [0.0, 0.0, 43.855]], "sites_fractional": [["Si", 0.9987, 0.4952, 0.6222], ["Si", 0.1675, 0.8338, 0.6254], ["Si", 0.9974, 0.9965, 0.6264], ["Si", 0.1675, 0.3358, 0.6242], ["Si", 0.3317, 0.6692, 0.6235], ["Si", 0.3334, 0.1736, 0.6264], ["Si", 0.496, 0.5031, 0.6256], ["Si", 0.6591, 0.8336, 0.6262], ["Si", 0.5013, 0.0023, 0.6246], ["Si", 0.6694, 0.3402, 0.6234], ["Si", 0.8417, 0.6685, 0.626], ["Si", 0.8414, 0.1672, 0.6256], ["C", 0.1653, 0.6673, 0.6103], ["C", 0.3331, 0.0042, 0.6122], ["C", 0.1642, 0.166, 0.6115], ["C", 0.3325, 0.5025, 0.6097], ["C", 0.4978, 0.8342, 0.6093], ["C", 0.4995, 0.3371, 0.6109], ["C", 0.6692, 0.6685, 0.6135], ["C", 0.8304, 0.9966, 0.6117], ["C", 0.672, 0.1707, 0.6118], ["C", 0.8361, 0.5035, 0.609], ["C", 0.0026, 0.8354, 0.611], ["C", 0.0018, 0.3317, 0.6092], ["Si", 0.1666, 0.6671, 0.5672], ["Si", 0.3329, 0.0009, 0.5681], ["Si", 0.166, 0.1662, 0.568], ["Si", 0.3332, 0.5003, 0.5671], ["Si", 0.4998, 0.8334, 0.5671], ["Si", 0.4995, 0.334, 0.5677], ["Si", 0.6672, 0.667, 0.5685], ["Si", 0.8325, 0.9992, 0.568], ["Si", 0.6681, 0.1674, 0.568], ["Si", 0.8337, 0.501, 0.5667], ["Si", 0.0004, 0.8337, 0.5677], ["Si", 0.0001, 0.3325, 0.5668], ["C", 0.1667, 0.5, 0.5532], ["C", 0.3333, 0.8333, 0.5532], ["C", 0.1667, 1.0, 0.5532], ["C", 0.3333, 0.3333, 0.5532], ["C", 0.5, 0.6667, 0.5532], ["C", 0.5, 0.1667, 0.5532], ["C", 0.6667, 0.5, 0.5532], ["C", 0.8333, 0.8333, 0.5532], ["C", 0.6667, 1.0, 0.5532], ["C", 0.8333, 0.3333, 0.5532], ["C", 0.0, 0.6667, 0.5532], ["C", 0.0, 0.1667, 0.5532], ["Si", 0.1667, 0.5, 0.5101], ["Si", 0.3333, 0.8333, 0.5101], ["Si", 0.1667, 1.0, 0.5101], ["Si", 0.3333, 0.3333, 0.5101], ["Si", 0.5, 0.6667, 0.5101], ["Si", 0.5, 0.1667, 0.5101], ["Si", 0.6667, 0.5, 0.5101], ["Si", 0.8333, 0.8333, 0.5101], ["Si", 0.6667, 1.0, 0.5101], ["Si", 0.8333, 0.3333, 0.5101], ["Si", 0.0, 0.6667, 0.5101], ["Si", 0.0, 0.1667, 0.5101], ["C", 0.1667, 0.6667, 0.4957], ["C", 0.3333, 0.0, 0.4957], ["C", 0.1667, 0.1667, 0.4957], ["C", 0.3333, 0.5, 0.4957], ["C", 0.5, 0.8333, 0.4957], ["C", 0.5, 0.3333, 0.4957], ["C", 0.6667, 0.6667, 0.4957], ["C", 0.8333, 0.0, 0.4957], ["C", 0.6667, 0.1667, 0.4957], ["C", 0.8333, 0.5, 0.4957], ["C", 0.0, 0.8333, 0.4957], ["C", 0.0, 0.3333, 0.4957], ["Si", 0.1667, 0.6667, 0.4526], ["Si", 0.3333, 0.0, 0.4526], ["Si", 0.1667, 0.1667, 0.4526], ["Si", 0.3333, 0.5, 0.4526], ["Si", 0.5, 0.8333, 0.4526], ["Si", 0.5, 0.3333, 0.4526], ["Si", 0.6667, 0.6667, 0.4526], ["Si", 0.8333, 0.0, 0.4526], ["Si", 0.6667, 0.1667, 0.4526], ["Si", 0.8333, 0.5, 0.4526], ["Si", 0.0, 0.8333, 0.4526], ["Si", 0.0, 0.3333, 0.4526], ["C", 1.0, 0.5, 0.4384], ["C", 0.1667, 0.8333, 0.4384], ["C", 0.0, 0.0, 0.4384], ["C", 0.1667, 0.3333, 0.4384], ["C", 0.3333, 0.6667, 0.4384], ["C", 0.3333, 0.1667, 0.4384], ["C", 0.5, 0.5, 0.4384], ["C", 0.6667, 0.8333, 0.4384], ["C", 0.5, 1.0, 0.4384], ["C", 0.6667, 0.3333, 0.4384], ["C", 0.8333, 0.6667, 0.4384], ["C", 0.8333, 0.1667, 0.4384], ["Si", 1.0, 0.5, 0.3952], ["Si", 0.1667, 0.8333, 0.3952], ["Si", 0.0, 0.0, 0.3952], ["Si", 0.1667, 0.3333, 0.3952], ["Si", 0.3333, 0.6667, 0.3952], ["Si", 0.3333, 0.1667, 0.3952], ["Si", 0.5, 0.5, 0.3952], ["Si", 0.6667, 0.8333, 0.3952], ["Si", 0.5, 1.0, 0.3952], ["Si", 0.6667, 0.3333, 0.3952], ["Si", 0.8333, 0.6667, 0.3952], ["Si", 0.8333, 0.1667, 0.3952], ["C", 0.1667, 0.6667, 0.3808], ["C", 0.3333, 0.0, 0.3808], ["C", 0.1667, 0.1667, 0.3808], ["C", 0.3333, 0.5, 0.3808], ["C", 0.5, 0.8333, 0.3808], ["C", 0.5, 0.3333, 0.3808], ["C", 0.6667, 0.6667, 0.3808], ["C", 0.8333, 0.0, 0.3808], ["C", 0.6667, 0.1667, 0.3808], ["C", 0.8333, 0.5, 0.3808], ["C", 0.0, 0.8333, 0.3808], ["C", 0.0, 0.3333, 0.3808], ["H", 0.1667, 0.6667, 0.3564], ["H", 0.3333, 0.0, 0.3564], ["H", 0.1667, 0.1667, 0.3564], ["H", 0.3333, 0.5, 0.3564], ["H", 0.5, 0.8333, 0.3564], ["H", 0.5, 0.3333, 0.3564], ["H", 0.6667, 0.6667, 0.3564], ["H", 0.8333, 0.0, 0.3564], ["H", 0.6667, 0.1667, 0.3564], ["H", 0.8333, 0.5, 0.3564], ["H", 0.0, 0.8333, 0.3564], ["H", 0.0, 0.3333, 0.3564], ["Si", 0.0002, 0.504, 0.0005], ["Si", 0.1695, 0.8378, 0.0007], ["Si", 0.9959, 0.9931, 0.9991], ["Si", 0.1609, 0.329, 0.9979], ["Si", 0.3375, 0.669, 0.9994], ["Si", 0.335, 0.1668, 0.0001], ["Si", 0.5004, 0.503, 0.9999], ["Si", 0.6722, 0.834, 1.0], ["Si", 0.4992, 0.9985, 0.0005], ["Si", 0.668, 0.3384, 0.9973], ["Si", 0.8343, 0.666, 0.0018], ["Si", 0.8335, 0.1668, 0.9994], ["C", 0.1703, 0.669, 0.0135], ["C", 0.3356, 0.0024, 0.0156], ["C", 0.1651, 0.1646, 0.0125], ["C", 0.3297, 0.4973, 0.0132], ["C", 0.5037, 0.8337, 0.0142], ["C", 0.5013, 0.3358, 0.0129], ["C", 0.6671, 0.6664, 0.0152], ["C", 0.8339, 0.0015, 0.0144], ["C", 0.6669, 0.1696, 0.0124], ["C", 0.8321, 0.4984, 0.0148], ["C", 0.0009, 0.832, 0.0153], ["C", 0.9996, 0.3347, 0.0136], ["Si", 0.1675, 0.6671, 0.0571], ["Si", 0.3336, 0.0005, 0.0579], ["Si", 0.1662, 0.1662, 0.0566], ["Si", 0.3321, 0.4991, 0.0569], ["Si", 0.5008, 0.8334, 0.0573], ["Si", 0.5007, 0.334, 0.0569], ["Si", 0.6666, 0.6667, 0.0577], ["Si", 0.8332, 0.0001, 0.0572], ["Si", 0.6668, 0.1677, 0.0566], ["Si", 0.8326, 0.4991, 0.0576], ["Si", 0.0003, 0.8334, 0.0577], ["Si", 0.0001, 0.3334, 0.057], ["C", 0.1667, 0.5, 0.0716], ["C", 0.3333, 0.8333, 0.0716], ["C", 0.1667, 1.0, 0.0716], ["C", 0.3333, 0.3333, 0.0716], ["C", 0.5, 0.6667, 0.0716], ["C", 0.5, 0.1667, 0.0716], ["C", 0.6667, 0.5, 0.0716], ["C", 0.8333, 0.8333, 0.0716], ["C", 0.6667, 1.0, 0.0716], ["C", 0.8333, 0.3333, 0.0716], ["C", 0.0, 0.6667, 0.0716], ["C", 0.0, 0.1667, 0.0716], ["Si", 0.1667, 0.5, 0.1148], ["Si", 0.3333, 0.8333, 0.1148], ["Si", 0.1667, 1.0, 0.1148], ["Si", 0.3333, 0.3333, 0.1148], ["Si", 0.5, 0.6667, 0.1148], ["Si", 0.5, 0.1667, 0.1148], ["Si", 0.6667, 0.5, 0.1148], ["Si", 0.8333, 0.8333, 0.1148], ["Si", 0.6667, 1.0, 0.1148], ["Si", 0.8333, 0.3333, 0.1148], ["Si", 0.0, 0.6667, 0.1148], ["Si", 0.0, 0.1667, 0.1148], ["C", 0.1667, 0.6667, 0.1292], ["C", 0.3333, 0.0, 0.1292], ["C", 0.1667, 0.1667, 0.1292], ["C", 0.3333, 0.5, 0.1292], ["C", 0.5, 0.8333, 0.1292], ["C", 0.5, 0.3333, 0.1292], ["C", 0.6667, 0.6667, 0.1292], ["C", 0.8333, 0.0, 0.1292], ["C", 0.6667, 0.1667, 0.1292], ["C", 0.8333, 0.5, 0.1292], ["C", 0.0, 0.8333, 0.1292], ["C", 0.0, 0.3333, 0.1292], ["Si", 0.1667, 0.6667, 0.1723], ["Si", 0.3333, 0.0, 0.1723], ["Si", 0.1667, 0.1667, 0.1723], ["Si", 0.3333, 0.5, 0.1723], ["Si", 0.5, 0.8333, 0.1723], ["Si", 0.5, 0.3333, 0.1723], ["Si", 0.6667, 0.6667, 0.1723], ["Si", 0.8333, 0.0, 0.1723], ["Si", 0.6667, 0.1667, 0.1723], ["Si", 0.8333, 0.5, 0.1723], ["Si", 0.0, 0.8333, 0.1723], ["Si", 0.0, 0.3333, 0.1723], ["C", 1.0, 0.5, 0.1865], ["C", 0.1667, 0.8333, 0.1865], ["C", 0.0, 0.0, 0.1865], ["C", 0.1667, 0.3333, 0.1865], ["C", 0.3333, 0.6667, 0.1865], ["C", 0.3333, 0.1667, 0.1865], ["C", 0.5, 0.5, 0.1865], ["C", 0.6667, 0.8333, 0.1865], ["C", 0.5, 1.0, 0.1865], ["C", 0.6667, 0.3333, 0.1865], ["C", 0.8333, 0.6667, 0.1865], ["C", 0.8333, 0.1667, 0.1865], ["Si", 1.0, 0.5, 0.2297], ["Si", 0.1667, 0.8333, 0.2297], ["Si", 0.0, 0.0, 0.2297], ["Si", 0.1667, 0.3333, 0.2297], ["Si", 0.3333, 0.6667, 0.2297], ["Si", 0.3333, 0.1667, 0.2297], ["Si", 0.5, 0.5, 0.2297], ["Si", 0.6667, 0.8333, 0.2297], ["Si", 0.5, 1.0, 0.2297], ["Si", 0.6667, 0.3333, 0.2297], ["Si", 0.8333, 0.6667, 0.2297], ["Si", 0.8333, 0.1667, 0.2297], ["C", 0.1667, 0.6667, 0.244], ["C", 0.3333, 0.0, 0.244], ["C", 0.1667, 0.1667, 0.244], ["C", 0.3333, 0.5, 0.244], ["C", 0.5, 0.8333, 0.244], ["C", 0.5, 0.3333, 0.244], ["C", 0.6667, 0.6667, 0.244], ["C", 0.8333, 0.0, 0.244], ["C", 0.6667, 0.1667, 0.244], ["C", 0.8333, 0.5, 0.244], ["C", 0.0, 0.8333, 0.244], ["C", 0.0, 0.3333, 0.244], ["H", 0.1667, 0.6667, 0.2684], ["H", 0.3333, 0.0, 0.2684], ["H", 0.1667, 0.1667, 0.2684], ["H", 0.3333, 0.5, 0.2684], ["H", 0.5, 0.8333, 0.2684], ["H", 0.5, 0.3333, 0.2684], ["H", 0.6667, 0.6667, 0.2684], ["H", 0.8333, 0.0, 0.2684], ["H", 0.6667, 0.1667, 0.2684], ["H", 0.8333, 0.5, 0.2684], ["H", 0.0, 0.8333, 0.2684], ["H", 0.0, 0.3333, 0.2684], ["Be", 0.8657, 0.3772, 0.7699], ["O", 0.1113, 0.3789, 0.8197], ["O", 0.3676, 0.6772, 0.9623], ["O", 0.9229, 0.0762, 0.7175], ["O", 0.6704, 0.8704, 0.8863], ["Be", 0.9796, 0.0874, 0.8382], ["Be", 0.7248, 0.6852, 0.7948], ["O", 0.5716, 0.5988, 0.8609], ["O", 0.8603, 0.7916, 0.9137], ["O", 0.988, 0.5324, 0.7528], ["O", 0.4287, 0.2932, 0.7639], ["Be", 0.745, 0.468, 0.7332], ["O", 0.3738, 0.4705, 0.8126], ["Be", 0.9781, 0.3301, 0.843], ["O", 0.835, 0.663, 0.9642], ["O", 0.3628, 0.8616, 0.8711], ["Be", 0.3288, 0.6561, 0.9273], ["O", 0.329, 0.675, 0.6616], ["O", 0.7727, 0.7945, 0.7234], ["Be", 0.4788, 0.4954, 0.9284], ["O", 0.6052, 0.1283, 0.8584], ["O", 0.531, 0.2125, 0.7063], ["O", 0.5782, 0.9768, 0.7137], ["Be", 0.2656, 0.1812, 0.8559], ["Be", 0.5761, 0.2455, 0.8409], ["O", 0.8852, 0.4734, 0.8038], ["Be", 0.3761, 0.1853, 0.6971], ["O", 0.7115, 0.3653, 0.7607], ["O", 0.141, 0.3168, 0.9598], ["O", 0.9588, 0.1044, 0.9086], ["O", 0.88, 0.7792, 0.7762], ["O", 0.6303, 0.7432, 0.8071], ["Be", 0.1031, 0.6994, 0.7345], ["Be", 0.4966, 0.63, 0.8301], ["O", 0.6225, 0.8266, 0.6634], ["Be", 0.3207, 0.3558, 0.6769], ["Be", 0.5653, 0.9427, 0.7484], ["Be", 0.4772, 0.4666, 0.7881], ["Ge", 0.852, 0.9305, 0.8921], ["O", 0.4952, 0.671, 0.7112], ["Be", 0.179, 0.9294, 0.7396], ["Be", 0.4684, 0.6607, 0.6769], ["Be", 0.4786, 0.4316, 0.7357], ["O", 0.884, 0.1713, 0.6626], ["O", 0.5214, 0.157, 0.9156], ["O", 0.1963, 0.6343, 0.7948], ["O", 0.153, 0.1659, 0.8323], ["O", 0.9837, 0.4695, 0.6594], ["Be", 0.6597, 0.3435, 0.693], ["Be", 0.2095, 0.791, 0.8935], ["O", 0.3807, 0.6772, 0.836], ["Be", 0.7163, 0.0903, 0.8423], ["Ge", 0.9811, 0.231, 0.9363], ["Be", 0.568, 0.7045, 0.8855], ["Be", 0.7103, 0.4146, 0.7958], ["Be", 0.5391, 0.0925, 0.7232], ["O", 0.1485, 0.0217, 0.7667], ["O", 0.7177, 0.9579, 0.7607], ["O", 0.4835, 0.9886, 0.9633], ["Be", 0.8053, 0.0792, 0.7856], ["Be", 0.9297, 0.0676, 0.6824], ["O", 0.8777, 0.6641, 0.6634], ["O", 0.3444, 0.0911, 0.8527], ["O", 0.9328, 0.0469, 0.8011], ["O", 0.1582, 0.8133, 0.6635], ["Be", 0.5726, 0.9332, 0.6806], ["O", 0.6753, 0.8118, 0.9625], ["Be", 0.5226, 0.6875, 0.9519], ["Be", 0.4538, 0.665, 0.7456], ["O", 0.1332, 0.2631, 0.7579], ["Be", 0.7935, 0.9439, 0.7318], ["Be", 0.0558, 0.2792, 0.7884], ["Be", 0.3808, 0.8164, 0.8388], ["Be", 0.9183, 0.4348, 0.8931], ["Be", 0.9928, 0.2308, 0.7346], ["O", 0.5009, 0.5263, 0.9628], ["O", 0.8836, 0.1638, 0.8471], ["O", 0.4578, 0.7931, 0.7662], ["Be", 0.0403, 0.5718, 0.7863], ["O", 0.2786, 0.9545, 0.9094], ["O", 0.2205, 0.8225, 0.7541], ["O", 0.5818, 0.2312, 0.8057], ["O", 0.4634, 0.5093, 0.6626], ["O", 0.5276, 0.4094, 0.9112], ["O", 0.1689, 0.3434, 0.6621], ["Be", 0.6335, 0.6547, 0.7168], ["O", 0.8254, 0.4466, 0.7063], ["O", 0.9677, 0.9619, 0.9633], ["O", 0.6463, 0.5177, 0.8009], ["O", 0.9851, 0.9776, 0.664], ["O", 0.0637, 0.7708, 0.8792], ["O", 0.6088, 0.3872, 0.8552], ["O", 0.6933, 0.3798, 0.6595], ["Be", 0.2087, 0.7018, 0.6781], ["Be", 0.0163, 0.3378, 0.6764], ["Be", 0.2596, 0.5529, 0.8144], ["O", 0.1856, 0.8584, 0.9639], ["O", 0.6818, 0.3692, 0.9592], ["O", 0.4739, 0.5442, 0.7583], ["Be", 0.5688, 0.3099, 0.9288], ["Ge", 0.017, 0.9424, 0.7949], ["O", 0.1326, 0.6311, 0.7067], ["Be", 0.8491, 0.8125, 0.9498], ["O", 0.8984, 0.5476, 0.9144], ["Be", 0.5358, 0.0586, 0.7981], ["O", 0.6603, 0.0201, 0.8088], ["O", 0.6348, 0.5075, 0.7205], ["Be", 0.6788, 0.5488, 0.8441], ["O", 0.8505, 0.6432, 0.8438], ["Ge", 0.2505, 0.1996, 0.7458], ["O", 0.3501, 0.1639, 0.9624], ["Ge", 0.4417, 0.0488, 0.8826], ["O", 0.3733, 0.9187, 0.811], ["O", 0.9038, 0.2481, 0.7724], ["Ge", 0.3434, 0.0074, 0.9461], ["O", 0.3316, 0.3365, 0.8659], ["O", 0.337, 0.2099, 0.6631], ["O", 0.9856, 0.5176, 0.9637], ["Be", 0.014, 0.7984, 0.6823], ["Be", 0.8387, 0.5218, 0.9496], ["Be", 0.9368, 0.7025, 0.9015], ["O", 0.8357, 0.1674, 0.9619], ["Be", 0.2545, 0.3443, 0.8342], ["O", 0.3455, 0.3308, 0.7124], ["Be", 0.8946, 0.7871, 0.7391], ["O", 0.2571, 0.0713, 0.7192], ["O", 0.9952, 0.379, 0.9154], ["O", 0.5279, 0.0763, 0.7597], ["O", 0.5047, 0.9984, 0.6608], ["O", 0.0223, 0.7984, 0.7199], ["Be", 0.8948, 0.5255, 0.8383], ["Be", 0.9873, 0.8042, 0.852], ["Be", 0.4968, 0.418, 0.8748], ["Be", 0.27, 0.964, 0.8277], ["Be", 0.0013, 0.4812, 0.7183], ["Be", 0.6096, 0.856, 0.7897], ["O", 0.0126, 0.3466, 0.7114], ["O", 0.9357, 0.4353, 0.8591], ["O", 0.9389, 0.9363, 0.8577], ["O", 0.1992, 0.6612, 0.9153], ["Be", 0.5463, 0.2328, 0.7693], ["O", 0.465, 0.6335, 0.916], ["Be", 0.3047, 0.7882, 0.7794], ["Be", 0.8583, 0.5031, 0.6726], ["Be", 0.0532, 0.5442, 0.9304], ["O", 0.0989, 0.8827, 0.8219]]}, "structure_after_r2scan": {"lattice_angstrom": [[9.228, 5.328, 0.0], [-9.228, 5.328, 0.0], [0.0, 0.0, 43.855]], "sites_fractional": [["Si", 0.9986, 0.494, 0.6223], ["Si", 0.1667, 0.8317, 0.6257], ["Si", 0.997, 0.9966, 0.6263], ["Si", 0.1676, 0.3342, 0.6241], ["Si", 0.3318, 0.6678, 0.6236], ["Si", 0.3335, 0.1716, 0.6264], ["Si", 0.496, 0.5014, 0.6258], ["Si", 0.659, 0.8324, 0.6264], ["Si", 0.5019, 0.0013, 0.6246], ["Si", 0.669, 0.336, 0.6226], ["Si", 0.8403, 0.6662, 0.6262], ["Si", 0.8401, 0.1662, 0.6253], ["C", 0.1651, 0.6658, 0.6104], ["C", 0.3329, 0.0021, 0.6124], ["C", 0.1648, 0.1651, 0.6113], ["C", 0.3327, 0.5013, 0.6098], ["C", 0.4976, 0.8329, 0.6095], ["C", 0.4999, 0.3357, 0.611], ["C", 0.6689, 0.6673, 0.6137], ["C", 0.8298, 0.9958, 0.6115], ["C", 0.6711, 0.1683, 0.611], ["C", 0.8354, 0.5018, 0.6091], ["C", 0.0017, 0.8338, 0.6114], ["C", 0.0017, 0.3309, 0.6092], ["Si", 0.1666, 0.6667, 0.5672], ["Si", 0.3327, 0.0005, 0.5682], ["Si", 0.1661, 0.166, 0.568], ["Si", 0.3331, 0.5002, 0.5672], ["Si", 0.4998, 0.8332, 0.5672], ["Si", 0.4995, 0.3338, 0.5677], ["Si", 0.6673, 0.6668, 0.5686], ["Si", 0.8321, 0.9989, 0.568], ["Si", 0.668, 0.1667, 0.5677], ["Si", 0.8339, 0.5009, 0.5668], ["Si", 0.0003, 0.8334, 0.5679], ["Si", 0.0002, 0.3324, 0.5668], ["C", 0.1667, 0.5, 0.5532], ["C", 0.3333, 0.8333, 0.5532], ["C", 0.1667, 1.0, 0.5532], ["C", 0.3333, 0.3333, 0.5532], ["C", 0.5, 0.6667, 0.5532], ["C", 0.5, 0.1667, 0.5532], ["C", 0.6667, 0.5, 0.5532], ["C", 0.8333, 0.8333, 0.5532], ["C", 0.6667, 1.0, 0.5532], ["C", 0.8333, 0.3333, 0.5532], ["C", 0.0, 0.6667, 0.5532], ["C", 0.0, 0.1667, 0.5532], ["Si", 0.1667, 0.5, 0.5101], ["Si", 0.3333, 0.8333, 0.5101], ["Si", 0.1667, 1.0, 0.5101], ["Si", 0.3333, 0.3333, 0.5101], ["Si", 0.5, 0.6667, 0.5101], ["Si", 0.5, 0.1667, 0.5101], ["Si", 0.6667, 0.5, 0.5101], ["Si", 0.8333, 0.8333, 0.5101], ["Si", 0.6667, 1.0, 0.5101], ["Si", 0.8333, 0.3333, 0.5101], ["Si", 0.0, 0.6667, 0.5101], ["Si", 0.0, 0.1667, 0.5101], ["C", 0.1667, 0.6667, 0.4957], ["C", 0.3333, 0.0, 0.4957], ["C", 0.1667, 0.1667, 0.4957], ["C", 0.3333, 0.5, 0.4957], ["C", 0.5, 0.8333, 0.4957], ["C", 0.5, 0.3333, 0.4957], ["C", 0.6667, 0.6667, 0.4957], ["C", 0.8333, 0.0, 0.4957], ["C", 0.6667, 0.1667, 0.4957], ["C", 0.8333, 0.5, 0.4957], ["C", 0.0, 0.8333, 0.4957], ["C", 0.0, 0.3333, 0.4957], ["Si", 0.1667, 0.6667, 0.4526], ["Si", 0.3333, 0.0, 0.4526], ["Si", 0.1667, 0.1667, 0.4526], ["Si", 0.3333, 0.5, 0.4526], ["Si", 0.5, 0.8333, 0.4526], ["Si", 0.5, 0.3333, 0.4526], ["Si", 0.6667, 0.6667, 0.4526], ["Si", 0.8333, 0.0, 0.4526], ["Si", 0.6667, 0.1667, 0.4526], ["Si", 0.8333, 0.5, 0.4526], ["Si", 0.0, 0.8333, 0.4526], ["Si", 0.0, 0.3333, 0.4526], ["C", 1.0, 0.5, 0.4384], ["C", 0.1667, 0.8333, 0.4384], ["C", 0.0, 0.0, 0.4384], ["C", 0.1667, 0.3333, 0.4384], ["C", 0.3333, 0.6667, 0.4384], ["C", 0.3333, 0.1667, 0.4384], ["C", 0.5, 0.5, 0.4384], ["C", 0.6667, 0.8333, 0.4384], ["C", 0.5, 1.0, 0.4384], ["C", 0.6667, 0.3333, 0.4384], ["C", 0.8333, 0.6667, 0.4384], ["C", 0.8333, 0.1667, 0.4384], ["Si", 1.0, 0.5, 0.3952], ["Si", 0.1667, 0.8333, 0.3952], ["Si", 0.0, 0.0, 0.3952], ["Si", 0.1667, 0.3333, 0.3952], ["Si", 0.3333, 0.6667, 0.3952], ["Si", 0.3333, 0.1667, 0.3952], ["Si", 0.5, 0.5, 0.3952], ["Si", 0.6667, 0.8333, 0.3952], ["Si", 0.5, 1.0, 0.3952], ["Si", 0.6667, 0.3333, 0.3952], ["Si", 0.8333, 0.6667, 0.3952], ["Si", 0.8333, 0.1667, 0.3952], ["C", 0.1667, 0.6667, 0.3808], ["C", 0.3333, 0.0, 0.3808], ["C", 0.1667, 0.1667, 0.3808], ["C", 0.3333, 0.5, 0.3808], ["C", 0.5, 0.8333, 0.3808], ["C", 0.5, 0.3333, 0.3808], ["C", 0.6667, 0.6667, 0.3808], ["C", 0.8333, 0.0, 0.3808], ["C", 0.6667, 0.1667, 0.3808], ["C", 0.8333, 0.5, 0.3808], ["C", 0.0, 0.8333, 0.3808], ["C", 0.0, 0.3333, 0.3808], ["H", 0.1667, 0.6667, 0.3564], ["H", 0.3333, 0.0, 0.3564], ["H", 0.1667, 0.1667, 0.3564], ["H", 0.3333, 0.5, 0.3564], ["H", 0.5, 0.8333, 0.3564], ["H", 0.5, 0.3333, 0.3564], ["H", 0.6667, 0.6667, 0.3564], ["H", 0.8333, 0.0, 0.3564], ["H", 0.6667, 0.1667, 0.3564], ["H", 0.8333, 0.5, 0.3564], ["H", 0.0, 0.8333, 0.3564], ["H", 0.0, 0.3333, 0.3564], ["Si", 0.9992, 0.5027, 0.0006], ["Si", 0.1678, 0.8363, 0.001], ["Si", 0.9947, 0.9922, 0.9993], ["Si", 0.1603, 0.3284, 0.9981], ["Si", 0.3362, 0.6681, 0.9999], ["Si", 0.3339, 0.1662, 0.0002], ["Si", 0.4995, 0.5023, 0.0003], ["Si", 0.6707, 0.8333, 0.0001], ["Si", 0.4981, 0.9974, 0.0005], ["Si", 0.6669, 0.3371, 0.9976], ["Si", 0.8335, 0.6652, 0.002], ["Si", 0.8326, 0.1659, 0.9995], ["C", 0.169, 0.6678, 0.0136], ["C", 0.3345, 0.0015, 0.0156], ["C", 0.1643, 0.1639, 0.0125], ["C", 0.329, 0.4966, 0.0133], ["C", 0.5026, 0.8333, 0.0143], ["C", 0.5002, 0.335, 0.0131], ["C", 0.6667, 0.6658, 0.0153], ["C", 0.8331, 0.001, 0.0144], ["C", 0.6658, 0.1682, 0.0124], ["C", 0.8314, 0.4977, 0.0149], ["C", 0.9999, 0.8312, 0.0154], ["C", 0.9988, 0.334, 0.0136], ["Si", 0.1673, 0.6668, 0.0572], ["Si", 0.3334, 0.0003, 0.0578], ["Si", 0.1659, 0.166, 0.0566], ["Si", 0.3318, 0.4988, 0.0569], ["Si", 0.5007, 0.8334, 0.0573], ["Si", 0.5005, 0.3338, 0.0569], ["Si", 0.6666, 0.6665, 0.0577], ["Si", 0.833, 1.0, 0.0572], ["Si", 0.6666, 0.1674, 0.0566], ["Si", 0.8324, 0.499, 0.0576], ["Si", 0.0001, 0.8331, 0.0577], ["Si", 0.9999, 0.3333, 0.057], ["C", 0.1667, 0.5, 0.0716], ["C", 0.3333, 0.8333, 0.0716], ["C", 0.1667, 1.0, 0.0716], ["C", 0.3333, 0.3333, 0.0716], ["C", 0.5, 0.6667, 0.0716], ["C", 0.5, 0.1667, 0.0716], ["C", 0.6667, 0.5, 0.0716], ["C", 0.8333, 0.8333, 0.0716], ["C", 0.6667, 1.0, 0.0716], ["C", 0.8333, 0.3333, 0.0716], ["C", 0.0, 0.6667, 0.0716], ["C", 0.0, 0.1667, 0.0716], ["Si", 0.1667, 0.5, 0.1148], ["Si", 0.3333, 0.8333, 0.1148], ["Si", 0.1667, 1.0, 0.1148], ["Si", 0.3333, 0.3333, 0.1148], ["Si", 0.5, 0.6667, 0.1148], ["Si", 0.5, 0.1667, 0.1148], ["Si", 0.6667, 0.5, 0.1148], ["Si", 0.8333, 0.8333, 0.1148], ["Si", 0.6667, 1.0, 0.1148], ["Si", 0.8333, 0.3333, 0.1148], ["Si", 0.0, 0.6667, 0.1148], ["Si", 0.0, 0.1667, 0.1148], ["C", 0.1667, 0.6667, 0.1292], ["C", 0.3333, 0.0, 0.1292], ["C", 0.1667, 0.1667, 0.1292], ["C", 0.3333, 0.5, 0.1292], ["C", 0.5, 0.8333, 0.1292], ["C", 0.5, 0.3333, 0.1292], ["C", 0.6667, 0.6667, 0.1292], ["C", 0.8333, 0.0, 0.1292], ["C", 0.6667, 0.1667, 0.1292], ["C", 0.8333, 0.5, 0.1292], ["C", 0.0, 0.8333, 0.1292], ["C", 0.0, 0.3333, 0.1292], ["Si", 0.1667, 0.6667, 0.1723], ["Si", 0.3333, 0.0, 0.1723], ["Si", 0.1667, 0.1667, 0.1723], ["Si", 0.3333, 0.5, 0.1723], ["Si", 0.5, 0.8333, 0.1723], ["Si", 0.5, 0.3333, 0.1723], ["Si", 0.6667, 0.6667, 0.1723], ["Si", 0.8333, 0.0, 0.1723], ["Si", 0.6667, 0.1667, 0.1723], ["Si", 0.8333, 0.5, 0.1723], ["Si", 0.0, 0.8333, 0.1723], ["Si", 0.0, 0.3333, 0.1723], ["C", 1.0, 0.5, 0.1865], ["C", 0.1667, 0.8333, 0.1865], ["C", 0.0, 0.0, 0.1865], ["C", 0.1667, 0.3333, 0.1865], ["C", 0.3333, 0.6667, 0.1865], ["C", 0.3333, 0.1667, 0.1865], ["C", 0.5, 0.5, 0.1865], ["C", 0.6667, 0.8333, 0.1865], ["C", 0.5, 1.0, 0.1865], ["C", 0.6667, 0.3333, 0.1865], ["C", 0.8333, 0.6667, 0.1865], ["C", 0.8333, 0.1667, 0.1865], ["Si", 1.0, 0.5, 0.2297], ["Si", 0.1667, 0.8333, 0.2297], ["Si", 0.0, 0.0, 0.2297], ["Si", 0.1667, 0.3333, 0.2297], ["Si", 0.3333, 0.6667, 0.2297], ["Si", 0.3333, 0.1667, 0.2297], ["Si", 0.5, 0.5, 0.2297], ["Si", 0.6667, 0.8333, 0.2297], ["Si", 0.5, 1.0, 0.2297], ["Si", 0.6667, 0.3333, 0.2297], ["Si", 0.8333, 0.6667, 0.2297], ["Si", 0.8333, 0.1667, 0.2297], ["C", 0.1667, 0.6667, 0.244], ["C", 0.3333, 0.0, 0.244], ["C", 0.1667, 0.1667, 0.244], ["C", 0.3333, 0.5, 0.244], ["C", 0.5, 0.8333, 0.244], ["C", 0.5, 0.3333, 0.244], ["C", 0.6667, 0.6667, 0.244], ["C", 0.8333, 0.0, 0.244], ["C", 0.6667, 0.1667, 0.244], ["C", 0.8333, 0.5, 0.244], ["C", 0.0, 0.8333, 0.244], ["C", 0.0, 0.3333, 0.244], ["H", 0.1667, 0.6667, 0.2684], ["H", 0.3333, 0.0, 0.2684], ["H", 0.1667, 0.1667, 0.2684], ["H", 0.3333, 0.5, 0.2684], ["H", 0.5, 0.8333, 0.2684], ["H", 0.5, 0.3333, 0.2684], ["H", 0.6667, 0.6667, 0.2684], ["H", 0.8333, 0.0, 0.2684], ["H", 0.6667, 0.1667, 0.2684], ["H", 0.8333, 0.5, 0.2684], ["H", 0.0, 0.8333, 0.2684], ["H", 0.0, 0.3333, 0.2684], ["Be", 0.8624, 0.3704, 0.7696], ["O", 0.1106, 0.3781, 0.8202], ["O", 0.3658, 0.6761, 0.9626], ["O", 0.9203, 0.0752, 0.7172], ["O", 0.6716, 0.8708, 0.8865], ["Be", 0.9779, 0.0826, 0.838], ["Be", 0.7202, 0.6759, 0.7945], ["O", 0.5706, 0.597, 0.8624], ["O", 0.8597, 0.7896, 0.9138], ["O", 0.99, 0.5239, 0.7532], ["O", 0.4233, 0.2833, 0.7645], ["Be", 0.7252, 0.4479, 0.7317], ["O", 0.3737, 0.4653, 0.8145], ["Be", 0.9757, 0.3271, 0.8431], ["O", 0.8346, 0.6616, 0.9643], ["O", 0.3643, 0.8592, 0.8721], ["Be", 0.3272, 0.6547, 0.9279], ["O", 0.3287, 0.6723, 0.6619], ["O", 0.7745, 0.7959, 0.7231], ["Be", 0.4784, 0.4953, 0.929], ["O", 0.6043, 0.1261, 0.8585], ["O", 0.5321, 0.2048, 0.7067], ["O", 0.567, 0.966, 0.7143], ["Be", 0.2599, 0.1747, 0.8566], ["Be", 0.5829, 0.2472, 0.8412], ["O", 0.8812, 0.4725, 0.8037], ["Be", 0.377, 0.1824, 0.6972], ["O", 0.708, 0.3552, 0.7603], ["O", 0.1406, 0.3164, 0.96], ["O", 0.9613, 0.1036, 0.9091], ["O", 0.8753, 0.769, 0.7761], ["O", 0.6283, 0.736, 0.8074], ["Be", 0.1014, 0.6929, 0.7352], ["Be", 0.495, 0.6242, 0.8308], ["O", 0.6208, 0.8231, 0.6637], ["Be", 0.3204, 0.3513, 0.6769], ["Be", 0.5621, 0.9353, 0.7491], ["Be", 0.4698, 0.4604, 0.7884], ["Ge", 0.8531, 0.9306, 0.8927], ["O", 0.4934, 0.6678, 0.7119], ["Be", 0.1757, 0.9227, 0.7399], ["Be", 0.4673, 0.6565, 0.6774], ["Be", 0.4716, 0.4303, 0.7362], ["O", 0.8802, 0.1727, 0.6626], ["O", 0.5229, 0.1584, 0.9153], ["O", 0.1931, 0.6317, 0.7962], ["O", 0.1513, 0.164, 0.8323], ["O", 0.9848, 0.4691, 0.6597], ["Be", 0.6707, 0.3052, 0.6909], ["Be", 0.2094, 0.789, 0.8941], ["O", 0.3807, 0.6746, 0.8367], ["Be", 0.7141, 0.0848, 0.8429], ["Ge", 0.9808, 0.2296, 0.9367], ["Be", 0.5669, 0.7053, 0.8864], ["Be", 0.7078, 0.4129, 0.7946], ["Be", 0.5259, 0.0791, 0.7246], ["O", 0.14, 0.0131, 0.766], ["O", 0.716, 0.9541, 0.761], ["O", 0.4806, 0.9866, 0.9633], ["Be", 0.8042, 0.0736, 0.7864], ["Be", 0.9263, 0.0683, 0.6819], ["O", 0.8738, 0.6558, 0.6638], ["O", 0.3366, 0.0832, 0.8537], ["O", 0.9249, 0.0331, 0.802], ["O", 0.1564, 0.8072, 0.6638], ["Be", 0.5691, 0.9278, 0.6809], ["O", 0.6719, 0.8112, 0.9627], ["Be", 0.5206, 0.6866, 0.9525], ["Be", 0.4438, 0.6568, 0.7461], ["O", 0.1307, 0.2574, 0.7581], ["Be", 0.7941, 0.9431, 0.7322], ["Be", 0.0584, 0.2845, 0.7883], ["Be", 0.3799, 0.8134, 0.8397], ["Be", 0.9153, 0.4315, 0.8933], ["Be", 0.9965, 0.2276, 0.734], ["O", 0.4997, 0.5261, 0.9632], ["O", 0.8823, 0.1605, 0.8469], ["O", 0.4553, 0.7878, 0.7671], ["Be", 0.0374, 0.5666, 0.7868], ["O", 0.2786, 0.9531, 0.9099], ["O", 0.2172, 0.8166, 0.7548], ["O", 0.5805, 0.2268, 0.8062], ["O", 0.4632, 0.5059, 0.6629], ["O", 0.5266, 0.4085, 0.9119], ["O", 0.1686, 0.3406, 0.6622], ["Be", 0.6345, 0.6572, 0.7169], ["O", 0.8182, 0.4318, 0.7063], ["O", 0.9662, 0.9606, 0.9634], ["O", 0.6392, 0.51, 0.7977], ["O", 0.983, 0.9825, 0.6635], ["O", 0.0634, 0.7686, 0.8796], ["O", 0.6066, 0.3856, 0.8558], ["O", 0.6949, 0.364, 0.6591], ["Be", 0.2064, 0.6951, 0.678], ["Be", 0.0173, 0.3372, 0.676], ["Be", 0.2573, 0.5511, 0.8156], ["O", 0.1821, 0.856, 0.9641], ["O", 0.6808, 0.3682, 0.9595], ["O", 0.4457, 0.5274, 0.759], ["Be", 0.5684, 0.3082, 0.9293], ["Ge", 0.0104, 0.9324, 0.7946], ["O", 0.1317, 0.6274, 0.707], ["Be", 0.8517, 0.8108, 0.9499], ["O", 0.8952, 0.5446, 0.9144], ["Be", 0.533, 0.0531, 0.7992], ["O", 0.6568, 0.0131, 0.8095], ["O", 0.6321, 0.5133, 0.7238], ["Be", 0.6812, 0.5504, 0.8487], ["O", 0.8479, 0.6414, 0.8445], ["Ge", 0.2482, 0.1924, 0.746], ["O", 0.3489, 0.1624, 0.9625], ["Ge", 0.4406, 0.0472, 0.8829], ["O", 0.3702, 0.9144, 0.812], ["O", 0.902, 0.2438, 0.7739], ["Ge", 0.3392, 0.0041, 0.9468], ["O", 0.3267, 0.33, 0.8672], ["O", 0.3374, 0.2062, 0.6632], ["O", 0.9836, 0.5156, 0.9638], ["Be", 0.0127, 0.7807, 0.6833], ["Be", 0.8371, 0.5198, 0.95], ["Be", 0.9363, 0.7004, 0.9019], ["O", 0.8348, 0.1664, 0.9619], ["Be", 0.2536, 0.3395, 0.8352], ["O", 0.3439, 0.3236, 0.7124], ["Be", 0.8889, 0.7765, 0.7392], ["O", 0.259, 0.0645, 0.7195], ["O", 0.9928, 0.3762, 0.9155], ["O", 0.5217, 0.0682, 0.7606], ["O", 0.5109, 0.0014, 0.6608], ["O", 0.0182, 0.7883, 0.7204], ["Be", 0.892, 0.5235, 0.8382], ["Be", 0.9874, 0.8037, 0.8525], ["Be", 0.491, 0.4115, 0.8759], ["Be", 0.266, 0.9601, 0.8282], ["Be", 0.004, 0.4767, 0.7189], ["Be", 0.6071, 0.8492, 0.7905], ["O", 0.0156, 0.3441, 0.7112], ["O", 0.9315, 0.4318, 0.8591], ["O", 0.9405, 0.9348, 0.8585], ["O", 0.197, 0.6581, 0.9156], ["Be", 0.5421, 0.2261, 0.7701], ["O", 0.4639, 0.6333, 0.9164], ["Be", 0.3022, 0.7848, 0.7805], ["Be", 0.8531, 0.4948, 0.6726], ["Be", 0.0512, 0.5406, 0.9307], ["O", 0.0955, 0.8777, 0.822]]}, "definitions": "The barrier for holes is the channel's valence edge less the insulator's, and that for electrons is the insulator's conduction edge less the channel's. By our own rule, the glass's valence edge passes over one filled level for every 20 anions, which in oxides usually puts it 0.2 to 0.7 eV under the highest, and with nitrogen can put it further. Its conduction edge passes over up to as many empty levels that are spread over fewer than ten atoms.", "run_times": ["r²SCAN and HSE06 on the channel's crystal (8 atoms): 8 s on 16 vCPUs (Intel Xeon).", "melt, quench and vibrations of the glass with PET-MAD, 6 runs (145 atoms): 3,187 to 4,800 s each on 4 vCPUs (AMD EPYC).", "r²SCAN relaxation of the glass in the DFT code, 6 runs (145 atoms): 124 to 585 s each on 16 vCPUs (AMD EPYC, Intel Xeon).", "levels of the glass in the DFT code, once with HSE06 and twice with dielectric-dependent PBE0, 6 runs (145 atoms): 192 to 377 s each on 16 vCPUs (AMD EPYC, Intel Xeon).", "melt and quench of the insulator on the channel with PET-MAD, 10 runs (314 atoms): 1,521 to 2,587 s each on 16 vCPUs (AMD EPYC).", "r²SCAN relaxation of the stack in the DFT code, 10 runs (410 atoms): 165 to 643 s each on 16 vCPUs (AMD EPYC, Intel Xeon)."]}